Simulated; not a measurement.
{"formula": "LaMo(PO4)2", "space_group": "P-3m1", "property": "electric field gradients and quadrupole couplings", "method": {"name": "r²SCAN+U (U = 2.7 eV on Mo)", "program": "dft", "known_error": "In our tests on 74 crystals, none a known magnet or with a U, 83 quadrupole couplings lay typically 10% from the measured ones, but small ones can be far off, and in four salts with nearly degenerate d orbitals Fe's Mössbauer splittings were mostly 1.6 to 3 times too large."}, "notes": ["The gradients are for atoms at rest. Vzz is the tensor's principal value of largest size. A coupling is the size of eQVzz/h, for the isotope's tabulated quadrupole moment Q (Stone, IAEA, INDC(NDS)-0833, 2021). A site's number counts its element's sites in the structure's order.", "The gradients are those of the magnetic state, whose order, uneven filling of the orbitals or slight distortion can give a site a gradient or an asymmetry that the structure's symmetry forbids. Where it makes a site's atoms differ, the largest is given. An NQR line leaves out the hyperfine field of that order, which would split it.", "The remaining notes are on the crystal's structure and ground state.", "A non-collinear magnetic order, of which none was calculated, may be lower.", "The gap in r²SCAN+U may be too narrow, but a U on Mo or W can also open a gap in a crystal that is really a metal.", "r²SCAN+U can choose the wrong magnetic order, or give one to a crystal that really has none."], "values": {"sites": {"La": {"Vzz_1e21_V_per_m2": -20.1, "asymmetry": 0.0, "Vzz_axis": "along c", "isotope": "139La", "quadrupole_coupling_size_MHz": 100, "highest_NQR_line_MHz": 21.5}, "Mo": {"Vzz_1e21_V_per_m2": -4.02, "asymmetry": 0.02, "isotope": "95Mo", "quadrupole_coupling_size_MHz": 2.14, "highest_NQR_line_MHz": 0.641}, "P": {"Vzz_1e21_V_per_m2": -1.99, "asymmetry": 0.01}, "O1": {"Vzz_1e21_V_per_m2": 6.81, "asymmetry": 0.0, "isotope": "17O", "quadrupole_coupling_size_MHz": 4.22, "highest_NQR_line_MHz": 1.27}, "O2": {"Vzz_1e21_V_per_m2": 9.59, "asymmetry": 0.48, "isotope": "17O", "quadrupole_coupling_size_MHz": 5.94, "highest_NQR_line_MHz": 1.71}}}, "structure": {"cell": {"a": 5.149, "c": 7.054}, "sites": [["La", "1a", 0, 0, 0], ["Mo", "1b", 0, 0, 0.5], ["P", "2d", "1/3", "2/3", 0.2252], ["O", "2d", "1/3", "2/3", 0.0093], ["O", "6i", 0.1702, 0.8298, 0.2941]], "relaxed_in": "r²SCAN+U (U = 2.7 eV on Mo)", "starting_structure": "a calculated one from the Alexandria database"}, "ground_state": {"method": "r²SCAN+U", "program": "dft", "energy_above_hull_meV_per_atom": 49, "magnetic_order": "antiferromagnetic"}, "run_times": {"this_property": ["r²SCAN+U single point with electric field gradients (24 atoms, 144 k-points, spin-polarised): 30 s on 16 vCPUs (AMD EPYC)."]}}